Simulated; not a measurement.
{"step": "Ru(CH2CHCHCH2)(PhEt)* → Ru(CH2CHCHCH)(PhEt)* + H*", "covered_by": "PhEt*, 2 in the cell, or 1.2 a nm²", "abbreviations": {"PhEt": "ethylbenzene, C8H10"}, "face": "Ru(10-15)", "about": "Part of a network of reactions for the thermal atomic layer deposition of Ru on itself. The slab was cut from the crystal at rev-vdW-DF2's lattice (a = 2.711, c = 4.276 Å), and is 7.2 Å thick, with its lowest 50% of atoms held. It has narrow (0001) terraces, between steps of both close-packed sorts. In rev-vdW-DF2's tests of this slab with Cl, CO and an adatom, a finer k-mesh than the energies' moved an energy of adsorption by up to 0.01 eV (0.6%), a wider cell (where the site was the same) by 0.01 eV (0.6%), and more held layers by 0.13 eV (7.0%), where the percentages are of those energies' mean size.", "method": "Plane-wave PAW DFT in our DFT code. rev-vdW-DF2 made the structures and vibrations, from starts that learned potentials proposed, and r²SCAN+rVV10, optB88-vdW and RPBE are single points on those structures. optB88-vdW is close kin to rev-vdW-DF2, so their agreement shows little. RPBE has no dispersion, so it binds large fragments too weakly, to the slab and to each other. A star marks what is adsorbed. Energies are electronic, with no zero-point energy unless they say so. PET-MAD ran with D3 dispersion. The slab is Ru100, with its lowest 50 atoms held, in a cell of 1.69 nm² by 25 Å, with a dipole correction. Its k-mesh is 2×2 shifted for structures and 2×2 shifted for energies, which are extrapolated from a Gaussian smearing of 0.2 eV. Each energy had a search for lower electronic states. rev-vdW-DF2's also tested for a magnet, and the other methods have spin only where it found one. In a bond or a structure the slab's atoms are marked (s) and the layer's (l), and z is from the slab's highest atom under the layer alone. Atoms count as bonded within 1.22 times the sum of their covalent radii plus 0.1 Å, and hollows of different stacking aren't told apart. Wavenumbers are with the slab held still, so by the reduced mass the stretch of a bond to one of its atoms is too low, by up to about half where that atom is much the lighter. The layer is held still too, so the stretch of a heavy atom's bond to one of its light atoms can be several times too low. The layer's copies are spectators, and whatever the equation names is added to them. Every structure has that same count, which stay whole on the slab but are arranged anew, and its energy is taken against the layer alone, as its own search arranged it, which needn't be the lowest way. What is added can squeeze the spectators into the rest of a small cell, which can cost more than on a wide face at this coverage. Only a metal atom that is added, bare or in a complex, may bond to spectators, and not if one of its ligands is their like. Any other bond to one counts as another species, and so as another step. Whether such a layer would form, or last at a process's temperature, isn't tested here. Each reactant and product is at its lowest found, in a cell of its own with the whole layer. But Ru(CH2CHCHCH2)(PhEt)* was sought by landing the free molecule, so a lower form may lie behind a barrier. A path may pass through such a form, and the values still count from the given one.", "the_layer_alone_in_rev-vdW-DF2": {"copies_by_their_bonds": {"C to 1 Ru (×5)": 2}}, "search": "The learned potential PET-MAD began 18 scans and 40 guesses with the bonds half made, tried tops in 80 further arrangements of the spectators, and refined the lowest. DFT tried 2 of its lowest paths, and a lower one may exist. Moves between sites, of the spectators too, are taken to be faster than the step.", "known_errors": ["Against 15 barriers of small molecules on Ru, Rh, Ir and NiAl, derived from measurements (three are those of functionals that match molecular beams, one of them RPBE), the mean absolute error was 0.41 eV (46% of the mean size) in rev-vdW-DF2, 0.50 (55%) in r²SCAN+rVV10, 0.35 (39%) in optB88-vdW and 0.16 (18%) in RPBE. On average rev-vdW-DF2 put the 7 from the gas 0.56 eV (77%) too low, the 5 splittings on the surface 0.29 eV (31%) too low and the 3 recombinations 0.28 eV (22%) too high. In rev-vdW-DF2, 29 differences between them of over 0.2 eV (0.87 on average) were 58% off, and 86% had the right sign. So rev-vdW-DF2 missed our pass mark (0.2 eV and 25%, with differences under 50% off and 85% right in sign). RPBE met it. Trends between faces are barely tested. No measured case had a halogen, a precursor or a large ligand, or was on Mo or a silicide.", "In all 26 whole reactions that were checked against tabulated enthalpies (of metal halides, carbonyls and RuO₄), all four methods put the way from the gaseous precursor to the film too far uphill, by a mean 1.6 to 1.9 eV a molecule (47% to 57% of the mean size). Their spread doesn't show this error, and how it's shared among the steps is unknown.", "That check is of clean faces. Among spectators only two values were checked, water's binding among O on Ru and CO's barrier to burning among O on Rh (with 0.44 of a layer, against the measured 0.5), and the mean absolute error was 0.18 eV (20% of the mean size) in rev-vdW-DF2, 0.33 (37%) in r²SCAN+rVV10, 0.18 (21%) in optB88-vdW and 0.27 (30%) in RPBE. These are too few for a pass.", "A lower arrangement may exist. A fragment that is no step's reactant has seldom had such a start.", "Of 161 random states and tops on covered faces, a search twice as long from another seed found one lower by over 0.1 eV for 29 (18%), by 1.12 eV at most, and only a higher one for 25. It found one for 1 of the 2 that had none.", "In 14 random cases with no spin in the narrower cells, VASP's r²SCAN+rVV10 gave the saddles' heights over their two ends within 0.008 eV of this program's on average (1.0% of their mean size), and 0.04 eV at worst."], "outcome": "The top is a saddle that was converged on DFT's forces, with a negative curvature along its mode. DFT relaxations from its two sides gave the structures before and after it. Those could stop at 0.05 eV/Å, so either may be a shelf and no true minimum.", "top_above_the_reactants_eV": {"covered": {"rev-vdW-DF2": 0.42, "r²SCAN+rVV10": 0.41, "optB88-vdW": 0.52, "RPBE": 0.37, "range": "0.15 eV, 35% of their mean size (0.11 eV without RPBE)"}}, "top_above_the_free_molecule_eV": {"covered": {"rev-vdW-DF2": -4.56, "r²SCAN+rVV10": -5.06, "optB88-vdW": -4.34, "RPBE": -1.24, "range": "3.82 eV, 101% of their mean size (0.72 eV without RPBE)", "signs": "agree"}, "clean": {"rev-vdW-DF2": -4.92, "r²SCAN+rVV10": -5.48, "optB88-vdW": -4.71, "RPBE": -2.02}}, "rise_of_the_top_from_the_clean_face_eV": {"rev-vdW-DF2": 0.36, "r²SCAN+rVV10": 0.42, "optB88-vdW": 0.37, "RPBE": 0.78, "range": "0.42 eV, 87% of their mean size (0.06 eV without RPBE)", "signs": "agree"}, "entrance": "PET-MAD pressed the molecule through the layer onto the slab and lifted it off in several ways, and DFT relaxed only the highest point of the lowest one or two, with the height of its centre held and springs that keep its bonds from stretching far, which can raise it. A point whose layer then moved by over 0.8 Å is passed over, so the easiest way in may be lower. It lay 5.2 Å from the slab, and at -0.34 eV against the free molecule in rev-vdW-DF2. So no clear barrier over the gas was seen, but the potential may hide one further in. The layer moved by up to 0.5 Å in that relaxation, so a point further in may lie higher.", "rates": {"about": "By transition-state theory, at kT/h over the highest in free energy of the top and the two sides, with no tunnelling, diffusion or count of equivalent paths. Where two fragments meet, a constant is per site, and is to be multiplied by both coverages. The adsorbate's atoms vibrate harmonically on a rigid slab, with imaginary modes and those under 50 cm⁻¹ raised to that, which understates the entropy of what is loosely bound. They leave out the layer's own vibrations and the entropy of its arrangements. The products apart have no energy here, so no rise to them is counted.", "°C": [200, 300, 400], "forward": {"rev-vdW-DF2_zero_point_change_to_the_top_eV": -0.11, "rev-vdW-DF2_prefactor_over_the_top_at_300_°C_per_s": "3.9e+12", "log10_rate_constant_per_s": {"rev-vdW-DF2": [9.3, 9.9, 10.3], "r²SCAN+rVV10": [9.4, 10.0, 10.4], "optB88-vdW": [8.2, 9.0, 9.6], "RPBE": [9.8, 10.3, 10.7], "range": [1.6, 1.3, 1.1], "range_without_RPBE": [1.2, 1.0, 0.8]}}, "from_the_gas": {"about": "Of an ideal gas that is trapped at every collision, and then either leaves or takes this step, on 15 sites a nm². It assumes a free way to where the path begins, which may be a ready hole in the layer, so the real chance may be orders of magnitude lower.", "collisions_per_site_and_s_at_10_Pa": [5000.0, 4500.0, 4200.0], "log10_chance_per_collision_if_the_way_in_is_free": {"rev-vdW-DF2": [0.0, 0.0, 0.0], "r²SCAN+rVV10": [0.0, 0.0, 0.0], "optB88-vdW": [0.0, 0.0, 0.0], "RPBE": [0.0, 0.0, 0.0], "range": [0.0, 0.0, 0.0], "range_without_RPBE": [0.0, 0.0, 0.0]}}}, "in_rev-vdW-DF2": {"apart": {"Ru(CH2CHCHCH2)(PhEt)*": "Ru to 5 Ru; C to 1 Ru (×7); C to 2 Ru"}, "along_the_path": {"before": {"eV_against_the_top_on_the_structures_mesh": -0.12, "parting_C9–H11_Å": 1.17, "bonded": "Ru to 5 Ru; C to 1 Ru (×7); C to 2 Ru (×2); H to 1 Ru"}, "top": {"eV_against_the_top_on_the_structures_mesh": 0.0, "parting_C9–H11_Å": 1.48, "bonded": "Ru to 5 Ru; C to 1 Ru (×8); C to 2 Ru; H to 1 Ru"}, "after": {"eV_against_the_top_on_the_structures_mesh": -0.4, "parting_C9–H11_Å": 2.29, "bonded": "Ru to 5 Ru; C to 1 Ru (×8); C to 2 Ru; H to 3 Ru"}}, "at_the_top": {"bonds_to_the_slab_Å": {"Ru1–Ru(s)": [2.49, 2.51, 2.57, 2.61, 2.71], "C2–Ru(s)": [2.17], "C5–Ru(s)": [2.34, 2.52], "C7–Ru(s)": [2.19], "C9–Ru(s)": [2.2], "H11–Ru(s)": [1.73], "C19–Ru(s)": [2.41], "C20–Ru(s)": [2.14], "C22–Ru(s)": [2.4], "C24–Ru(s)": [2.21], "C26–Ru(s)": [2.33]}, "own_bonds_Å": {"C2–C5": 1.44, "C5–C7": 1.47, "Ru1–C9": 2.07, "C7–C9": 1.51, "C12–C16": 1.53, "C16–C19": 1.51, "C19–C20": 1.44, "C20–C22": 1.44, "C22–C24": 1.46, "C24–C26": 1.43, "Ru1–C28": 2.17, "C19–C28": 1.45, "C26–C28": 1.45}, "bader_charge_e": -0.88, "bader_charges_e": {"Ru1": 0.3, "C2": -0.16, "C5": -0.16, "C7": -0.11, "C9": -0.3, "C12": 0.03, "C16": 0.06, "C19": -0.08, "C20": -0.12, "C22": -0.13, "C24": -0.1, "C26": -0.1, "C28": -0.12}, "work_function_eV": {"the_layer_alone": 3.91, "with_it": 3.51}, "wavenumbers_cm-1": "868i 52 66 97 105 128 133 155 174 178 200 212 224 233 268 290 299 351 372 414 435 469 471 493 517 522 562 619 640 666 703 714 743 744 765 771 803 825 831 852 878 897 902 934 937 951 955 969 1035 1044 1047 1090 1098 1119 1125 1159 1205 1241 1265 1281 1303 1330 1349 1355 1380 1405 1416 1421 1429 1440 1451 1653 2694 2820 2853 2936 2957 2973 2984 2992 3002 3004 3015 3030 3047 3068 3124", "to_the_nearest_spectators_Å": ["H27–H(l) 1.88", "H18–H(l) 2.14"], "structure_Å": "Ru1 0.00 0.00 0.55; C2 -3.17 -3.53 2.20; H3 -3.34 -2.58 2.72; H4 -3.79 -4.36 2.57; C5 -1.86 -3.86 1.74; H6 -1.49 -4.91 1.93; C7 -0.82 -2.88 1.40; H8 0.19 -3.10 1.77; C9 -1.23 -1.43 1.40; H10 -1.65 -1.08 2.37; H11 -2.64 -1.51 0.94; C12 -0.56 2.96 4.24; H13 0.24 3.69 4.40; H14 -1.50 3.42 4.59; H15 -0.35 2.09 4.88; C16 -0.66 2.56 2.76; H17 -0.91 3.44 2.14; H18 -1.48 1.84 2.62; C19 0.62 1.95 2.25; C20 1.72 2.82 1.97; H21 1.66 3.89 2.21; C22 2.98 2.26 1.58; H23 3.85 2.93 1.50; C24 3.24 0.84 1.79; H25 4.28 0.54 1.96; C26 2.17 0.00 2.22; H27 2.41 -0.95 2.69; C28 0.85 0.53 2.47; H29 0.23 0.03 3.23; Ru(s) -0.78 1.26 -1.49; Ru(s) 0.59 -1.26 -1.52; Ru(s) -2.04 -1.06 -0.61; Ru(s) 1.23 2.33 -0.06; Ru(s) 2.54 -0.11 -0.08; Ru(s) -3.40 -3.38 0.05; Ru(s) -2.01 -5.67 0.00; Ru(s) -0.77 -3.45 -0.72; H(l) 2.27 -2.73 2.10; H(l) -3.15 2.74 1.62"}}, "doubts": ["Some of these results are doubtful; see the notes after them."], "notes_on_the_results": {"doubts": ["Ru(CH2CHCHCH2)(PhEt)* has a ring that lies on the surface, and holds its Ru by only one carbon, so it's well on the way to splitting.", "Ru(CH2CHCHCH2)(PhEt)* on the clean face has a ring that lies on the slab, and holds its Ru by only one carbon, so it's well on the way to splitting."]}, "run_times": ["a search for a fragment's layers with the learned potential PET-MAD (190 atoms): 4,506 s on 16 vCPUs (AMD EPYC).", "anneals by molecular dynamics, and relaxations with a learned potential, and not DFT (136 atoms): 120 s on one shared H100.", "relaxations with a learned potential, and not DFT (136 atoms): 1 s on one shared H100.", "rev-vdW-DF2 relaxation of a slab in our DFT code, 4 runs (136 atoms): 433 to 1,230 s each on 16 vCPUs (AMD EPYC).", "rev-vdW-DF2 single point on a slab in our DFT code, with a search for lower electronic states, 4 runs (136 to 165 atoms): 95 to 757 s each on 16 vCPUs (AMD EPYC, Intel Xeon).", "a search for a fragment's poses with the learned potential PET-MAD (129 atoms): 3,362 s on 16 vCPUs (Intel Xeon).", "a search for a step's saddles with the learned potential PET-MAD, 2 runs (129 to 165 atoms): 914 to 2,588 s each on 16 vCPUs (AMD EPYC, Intel Xeon).", "a search for a fragment's poses among spectators with the learned potential PET-MAD (165 atoms): 4,113 s on 16 vCPUs (Intel Xeon).", "rev-vdW-DF2 search for a saddle and its ends in our DFT code, with the learned potential PET-MAD choosing the steps (165 atoms): 2,794 s on 16 vCPUs (Intel Xeon).", "r²SCAN+rVV10 single point on a slab in our DFT code, with a search for lower electronic states, 2 runs (136 to 165 atoms): 467 to 635 s each on 16 vCPUs (Intel Xeon).", "optB88-vdW single point on a slab in our DFT code, with a search for lower electronic states, 2 runs (136 to 165 atoms): 86 to 196 s each on 16 vCPUs (AMD EPYC, Intel Xeon).", "RPBE single point on a slab in our DFT code, with a search for lower electronic states, 2 runs (136 to 165 atoms): 89 to 168 s each on 16 vCPUs (Intel Xeon).", "rev-vdW-DF2 force constants of an adsorbate by finite differences in our DFT code, 5 runs (165 atoms): 1,279 to 2,589 s each on 16 vCPUs (AMD EPYC, Intel Xeon)."]}